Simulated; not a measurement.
{"formula": "Zr5BN4", "space_group": "I4/m", "property": "relaxed structure and formation energy", "method": {"name": "r²SCAN", "program": "dft", "known_error": "On compounds other than oxides and halides in our tests, it missed measured formation enthalpies by 0.06 eV per atom and volumes by 1.6% on average. Its competing phases and elements may have used any of our builds. Put on one zero, their energies agreed within 0.13 meV per atom in nine of ten, but about one magnetic run in fifty ended in another state."}, "notes": ["A learned potential took the relaxation's first steps, and DFT finished it. No distortion of lower symmetry was looked for, except any that an order of spins or orbitals brings, so the crystal may be unstable against one.", "The hull is built from a list of measured and predicted phases of these elements, in the same method. Most of those were relaxed by a learned potential and then loosely by DFT, which in a few left the potential's cell as it was.", "In our tests the cohesive energies of 22 transition metals missed by 0.4 eV per atom on average, and a compound carries its elements' errors in proportion.", "The states at the Fermi level are averaged over about 0.1 eV.", "A label such as Zr1 counts that element's sites, in the structure's order.", "Our list of phases has no other structure of this formula, so none was compared."], "values": {"formation_energy_eV_per_atom": -1.719, "energy_above_hull_meV_per_atom": 20, "cohesive_energy_eV_per_atom": 7.1, "band_gap_eV": 0.0, "states_at_fermi_level_per_eV_per_atom": 0.26, "unenhanced_sommerfeld_coefficient_mJ_per_K2_per_mol_of_atoms": 0.62, "density_g_per_cm3": 6.93, "volume_Å3_per_atom": 12.54, "magnetic_order": "none", "dimensions_of_bonding": 3, "is_polar": false, "nearest_neighbours_Å": {"Zr–N": 2.3, "Zr–B": 2.31}, "neighbours": {"Zr1": "2 B at 2.31 Å, 4 N at 2.34 Å and 12 Zr at 3.29 Å [ZrB₂N₄ octahedron]", "Zr2": "5 N at 2.30 to 2.33 Å, 1 B at 2.33 Å and 12 Zr (5 at 3.27, 3 at 3.29 and 4 at 3.30 Å) [ZrN₅B octahedron]", "B": "6 Zr (2 at 2.31 and 4 at 2.33 Å)", "N": "6 Zr at 2.30 to 2.34 Å"}, "lowest_mixture_of_other_formulas": [{"formula": "ZrN", "space_group": "P6_3/mmc", "share_of_atoms": 0.533, "formation_energy_eV_per_atom": -1.953, "structure_is_from": "our own calculations"}, {"formula": "Zr6BN4", "space_group": "C2", "share_of_atoms": 0.367, "formation_energy_eV_per_atom": -1.613, "structure_is_from": "our own calculations"}, {"formula": "ZrB2", "space_group": "P6/mmm", "share_of_atoms": 0.1, "formation_energy_eV_per_atom": -1.063, "structure_is_from": "the Materials Project"}], "energy_above_that_mixture_meV_per_atom": 20}, "structure": {"cell": {"a": 7.36, "c": 4.629}, "sites": [["Zr", "2a", 0, 0, 0], ["Zr", "8h", 0.1989, 0.4009, 0], ["B", "2b", 0, 0, 0.5], ["N", "8h", 0.1024, 0.6983, 0]], "relaxed_in": "r²SCAN", "before_relaxation": {"source": "a calculated one from the Alexandria database", "space_group": "I4/m", "cell": {"a": 7.401, "c": 4.653}, "sites": [["Zr", "2a", 0, 0, 0], ["Zr", "8h", 0.1981, 0.4005, 0], ["B", "2b", 0, 0, 0.5], ["N", "8h", 0.1027, 0.6989, 0]]}}, "notes_on_the_results": {"notes": ["Through its 4 N, Zr1 shares edges with 4 Zr, and corners with 12 Zr (Zr–N–Zr 90 to 179°). Through its 5 N, Zr2 shares edges with 8 Zr, and corners with 9 Zr (Zr–N–Zr 90 to 179°). That count leaves out B.", "The formation energy is relative to ω-Zr (lower in r²SCAN than its usual form), α-rhombohedral B and N₂ molecules.", "The ZrN in the mixture lies 16 meV per atom below a measured form, which is in space group Fm-3m (COD 1538058).", "No lower state came from starting with parallel spins."]}, "run_times": {"relaxation_and_ground_state": ["The learned potential PET-MAD, first guess at the structure, which DFT may not use (10 atoms): 11 s on 4 vCPUs (AMD EPYC).", "r²SCAN single point, 5 runs (10 atoms): from 6 s (256 k-points, light settings) to 12 s (768 k-points) on 4 vCPUs (AMD EPYC), summing to 45 s.", "r²SCAN relaxation, 2 runs (10 atoms): 8 s (320 k-points, 5 steps) and 11 s (768 k-points, 3 steps) on 16 vCPUs (AMD EPYC).", "r²SCAN single point with band energies (10 atoms, 360 k-points, bands at 282 k-points): 7 s on 16 vCPUs (AMD EPYC).", "Together these used 11 vCPU-minutes."]}}